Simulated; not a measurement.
{"formula": "Ca3Si2O7", "space_group": "Ima2", "property": "large polarons", "method": {"name": "r²SCAN, by Fröhlich's model and Feynman's solution of it, from the band masses, the Born charges and the vibrations at Γ", "program": "dft", "known_error": "In our tests on six simple semiconductors and halides, the electrons' coupling lay within 20% of the value that follows from measurements in five (listed by Devreese, arXiv:cond-mat/0004497) and was half of it in CuCl (whose measured phonon we took from memory), and holes, edges of d or f bands and compounds of Pb, Bi or Po weren't tested."}, "notes": ["Masses are in electron masses, at the polar phonons' energy from each band edge, and α is the Fröhlich coupling. The model leaves out short-range forces, which can trap a carrier whatever its α.", "Here k is in the reciprocal vectors of the cell that is given.", "The remaining notes are on the crystal's structure and ground state.", "The gap in r²SCAN is typically 20 to 30% too narrow, by our tests."], "caution": "Some of these results are doubtful; see the notes after them.", "structure": {"cell": {"a": 21.97, "b": 5.084, "c": 11.436}, "sites": [["Ca", "4a", 0, 0, 0], ["Ca", "4b", 0.25, 0.0011, 0.2984], ["Ca", "8c", 0.1043, 0.5031, 0.23], ["Ca", "8c", 0.1682, 0.5032, 0.5231], ["Si", "4a", 0, 0, 0.2527], ["Si", "4b", 0.25, 0.5728, 0.1092], ["Si", "8c", 0.1004, 0.0588, 0.4204], ["O", "4b", 0.25, 0.2473, 0.6095], ["O", "4b", 0.25, 0.7078, 0.9779], ["O", "8c", 0.041, 0.1878, 0.3429], ["O", "8c", 0.0419, 0.6788, 0.6716], ["O", "8c", 0.0917, 0.1931, 0.5476], ["O", "8c", 0.0962, 0.7426, 0.4156], ["O", "8c", 0.1589, 0.1983, 0.3584], ["O", "8c", 0.1912, 0.7032, 0.176]], "relaxed_in": "r²SCAN", "starting_structure": "a measured one from the Crystallography Open Database"}, "values": {"electron_frohlich_coupling": 2.66, "electron_polaron_binding_meV": 170, "electron_polaron_mass_m_e": 0.9, "hole_frohlich_coupling": null, "hole_polaron_binding_meV": null, "hole_polaron_mass_m_e": null, "mean_longitudinal_polar_phonon_meV": 61}, "ground_state": {"method": "r²SCAN", "program": "dft", "energy_above_hull_meV_per_atom": 1, "magnetic_order": "none"}, "notes_on_the_results": {"notes": ["ε∞ is 2.81 and ε₀ is 8.43, and 1/ε∞ − 1/ε₀, as a mean over directions, is 0.237. The longitudinal polar modes that screen most lie between 27 and 130 meV. One mean stands for them only roughly.", "Electrons, at Γ: the conductivity mass is 0.52, and α uses ⟨√m⟩² = 0.52. Summed over the polar modes, α is 2.66, and with a mean phonon of 61 meV the length √(ħ/2mω) is 10.9 Å. The polaron is bound by 170 meV, and its mass is 0.90.", "Holes, at a point near k = (0, 0.26, 0): the conductivity mass is 6.1, and α uses ⟨√m⟩² = 7.8. Summed over the polar modes, α is 10.24, and with a mean phonon of 62 meV the length √(ħ/2mω) is 2.8 Å. The polaron is bound by 863 meV, and its mass is 1400. With the band's anisotropy, the coupling is taken to add to the polaron's mass as α = 11.52 would in a round band. By direction and band, the masses run from about 4.3 to 15 or more, so one mass stands for them only roughly. The polaron's binding and mass are unsure, since so strongly coupled a carrier may well trap itself and hop, which a large polaron's model doesn't describe. None of these numbers for the holes counts as a value, since in r²SCAN another valley at a point near k = (0, 0.48, 0.51), or a flat stretch of the band, lies within 0.05 eV of their edge, and the model leaves that out."]}, "run_times": {"this_property": ["r²SCAN DFPT Γ-point phonons, permittivity and Born charges with their ground state (48 atoms, 24 k-points, further k-points of its own for the field's response): 4.6 min on 16 vCPUs (AMD EPYC).", "r²SCAN single point with band energies, 4 runs (48 atoms, 24 k-points): from 21 s (bands at 5 k-points) to 1.9 min (bands at 98 k-points) on 16 vCPUs (AMD EPYC), summing to 3.9 min.", "Together these used 2.2 vCPU-hours."]}}